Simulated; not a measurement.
{"formula": "TbCd3", "space_group": "Cmcm", "property": "relaxed structure and formation energy", "method": {"name": "r²SCAN", "program": "our DFT code", "known_error": "On compounds of trivalent lanthanides with 4f in the core in our tests, it missed measured volumes by 1.5% and five formation enthalpies by 0.1 eV per atom on average. Its competing phases and elements may have used one too. Put on one zero, their energies agreed within 0.13 meV per atom in nine of ten, but about one magnetic run in fifty ended in another state."}, "notes": ["DFT took every step of the relaxation. No distortion of lower symmetry was looked for, except any that an order of spins or orbitals brings, so the crystal may be unstable against one.", "The hull is built from a list of measured and predicted phases of these elements, in the same method. Most of those were relaxed by a learned potential and then loosely by DFT, which in a few left the potential's cell as it was.", "The states at the Fermi level are averaged over about 0.1 eV.", "A label such as Cd1 counts that element's sites, in the structure's order.", "The formation energy is relative to hcp Tb (taken without spin, though weak 5d moments would lower that metal by about 20 meV per atom in r²SCAN with 4f frozen) and hcp Cd.", "Tb is calculated as trivalent, with its 4f electrons held in the core, so their moment and levels are left out. Its PAW file is pslibrary's, regenerated with an added f projector that was set by agreement with VASP.", "Holding 4f in the core leaves false steps in formation energy from one lanthanide to the next. The energy above the hull mostly cancels these steps. A frozen 4f shell overstates the lanthanides' contraction."], "structure": {"cell": {"a": 7.028, "b": 10.953, "c": 4.845}, "sites": [["Tb", "4c", 0, 0.1394, 0.25], ["Cd", "4c", 0, 0.6732, 0.25], ["Cd", "8g", 0.2161, 0.4077, 0.25]], "relaxed_in": "r²SCAN", "before_relaxation": {"source": "a measured one from the Crystallography Open Database", "space_group": "Cmcm", "cell": {"a": 6.963, "b": 10.97, "c": 4.851}, "sites": [["Tb", "4c", 0, 0.1321, 0.25], ["Cd", "4c", 0, 0.6751, 0.25], ["Cd", "8g", 0.2129, 0.405, 0.25]]}}, "values": {"formation_energy_eV_per_atom": -0.337, "energy_above_hull_meV_per_atom": 0, "band_gap_eV": 0.0, "states_at_fermi_level_per_eV_per_atom": 0.45, "unenhanced_sommerfeld_coefficient_mJ_per_K2_per_mol_of_atoms": 1.07, "density_g_per_cm3": 8.84, "volume_Å3_per_atom": 23.31, "magnetic_order_without_4f_moments": "none", "dimensions_of_bonding": 3, "is_polar": false, "nearest_neighbours_Å": {"Cd–Cd": 2.99, "Tb–Cd": 3.17}, "neighbours": {"Tb": "12 Cd at 3.17 to 3.53 Å", "Cd1": "8 Cd (4 at 2.99, 2 at 3.25 and 2 at 3.28 Å) and 4 Tb (2 at 3.17 and 2 at 3.53 Å) [anticuboctahedron]", "Cd2": "7 Cd at 2.99 to 3.28 Å and 4 Tb (2 at 3.18, 1 at 3.23 and 1 at 3.31 Å)"}, "shortest_distances_of_other_pairs_Å": {"Tb–Tb": 3.9}, "lowest_mixture_of_other_formulas": [{"formula": "TbCd5", "space_group": "C2/m", "share_of_atoms": 0.5, "formation_energy_eV_per_atom": -0.242, "structure_is_by_analogy": true}, {"formula": "TbCd2", "space_group": "P6/mmm", "share_of_atoms": 0.5, "formation_energy_eV_per_atom": -0.385, "structure_is_from": "the Materials Project"}], "energy_above_that_mixture_meV_per_atom": -24}, "measured": ["Measured at an unlisted temperature: a = 6.963 Å, b = 10.970 Å and c = 4.851 Å (Bruzzone et al., Journal of the Less-Common Metals 30, 361, 1973; COD 1524114). The relaxed volume is 0.7% larger. In the measured cell, the relaxed fractional coordinates put every atom within 0.08 Å of its measured place.", "Measured: volume 23.16 Å³/atom (diffraction)."], "notes_on_the_results": {"notes": ["Another structure of this formula, a measured one (COD 1524115) in space group P6_3/mmc, is level with the crystal, and has nearly the same volume.", "The relaxed crystal is itself among the listed phases, one from the Materials Project, and the Materials Project or the COD lists a sample in its space group.", "No lower state came from starting with parallel or opposed spins."]}, "run_times": {"relaxation_and_ground_state": ["Our DFT code, r²SCAN single point, 16 runs (8 atoms): from 12 s (189 k-points, light settings) to 32 s (189 k-points, spin-polarised, light settings) on 4 vCPUs (AMD EPYC), summing to 5.3 min.", "Our DFT code, r²SCAN single point, 8 runs (16 atoms, spin-polarised, light settings): from 9 s (96 k-points) to 16 s (128 k-points) on 16 vCPUs (AMD EPYC), summing to 1.7 min.", "Our DFT code, r²SCAN relaxation, 5 runs (8 atoms): from 10 s (192 k-points, 5 steps) to 23 s (504 k-points, 6 steps) on 16 vCPUs (AMD EPYC), summing to 72 s.", "Our DFT code, r²SCAN relaxation (8 atoms, 96 k-points, 3 steps): 14 s on 4 vCPUs (AMD EPYC).", "Our DFT code, r²SCAN single point with band energies (8 atoms, 252 k-points, bands at 211 k-points): 11 s on 16 vCPUs (AMD EPYC).", "Together these used 71 vCPU-minutes."]}}